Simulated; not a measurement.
{"formula": "InVO4", "space_group": "P2/c", "property": "point defect", "of": {"defect": "O vacancy", "site": ["O", "4g", 0.2897, 0.4032, 0.0441]}, "method": {"name": "r²SCAN supercell at one k-point, searched from several starting structures in PBEsol, corrected for its size, and set against HSE06's band edges", "program": "VASP 6.6.1, with our DFT code for the band edges and the permittivity, and pydefect 0.10.1 for the correction", "known_error": "Seven anion vacancies' levels were 0.6 eV from measured ones on average; formation energies were 0.5 eV off for Schottky and Frenkel pairs, nearly all in halides, and a like calculation of neutral oxygen vacancies was 0.8 eV off."}, "notes": ["The remaining notes are on the crystal's structure and ground state.", "A real form can lie above another if it is made at high pressure or temperature. DFT can also misrank two forms, as r²SCAN puts rutile above anatase, and hcp Co above bcc.", "The gap in r²SCAN is typically 20 to 30% too narrow, by our tests."], "caution": "Some of these results are doubtful; see the notes after them.", "structure": {"cell": {"a": 4.737, "b": 5.632, "c": 4.942, "beta": 92.15}, "sites": [["In", "2e", 0, 0.2005, 0.25], ["V", "2f", 0.5, 0.6809, 0.25], ["O", "4g", 0.2515, 0.1235, 0.611], ["O", "4g", 0.2897, 0.4032, 0.0441]], "relaxed_in": "r²SCAN", "starting_structure": "a calculated one from the Materials Project"}, "values": {"host_band_gap_eV": 3.04, "stable_charges": [2, 1, 0], "further_charges_may_be_stable": true, "transition_levels": [{"charges": "+2/+1", "above_valence_band_eV": 2.42, "below_conduction_band_eV": 0.61, "kind": "electron localised at the defect"}, {"charges": "+1/0", "above_valence_band_eV": 2.59, "below_conduction_band_eV": 0.44}], "formation_energy_with_fermi_level_at_valence_band_top_eV": {"+2": -3.22, "+1": -0.8, "0": 1.8}, "formation_energy_with_fermi_level_in_mid_gap_eV": -0.18, "growth_for_these_energies": {"favours_the_defect": "most", "chemical_potentials_from_elements_at_0_K_eV": {"O": -1.77}, "in_equilibrium_with": ["the phases into which the crystal would decompose, in its place", "solid In₂O₃ from the Materials Project", "solid InV₃O₉ from Alexandria", "solid V₆O₁₃ from the Materials Project"]}, "opposite_growth": {"chemical_potentials_from_elements_at_0_K_eV": {"O": -1.1}, "in_equilibrium_with": ["the phases into which the crystal would decompose, in its place", "O₂ gas at 1000 K and 1 bar"], "adds_to_formation_energy_eV": 0.67}, "unpaired_electrons": {"+2": 0, "+1": 1, "0": 0}, "capture_of_a_carrier": {"charge_before": 1, "captures": "hole", "zero_phonon_line_eV": 2.42, "relaxation_energy_eV": 0.68, "mean_phonon_energy_meV": 77, "huang_rhys_factor": 8.8, "classical_barrier_to_nonradiative_capture_eV": 1.12, "emission_peak_if_radiative_eV": 1.75, "emission_width_at_300_K_eV": 0.57}}, "ground_state": {"method": "r²SCAN", "program": "our DFT code", "energy_above_hull_meV_per_atom": 57, "magnetic_order": "none"}, "notes_on_the_results": {"notes": ["Charges from +2 to 0 were calculated, in a supercell of 96 atoms whose images lie 11.0 Å apart. There, at one mean-value k-point, away from Γ, VASP relaxed seven defect structures with PBEsol, and then, with r²SCAN, the best at each charge that the defect held. A relaxation stops, often at its first step in the second functional, once it is predicted to gain under 4 meV more in the first or 8 meV in the second, and that gain is counted. One that runs out of steps may have up to 50 meV left. The size correction (after Kumagai and Oba) uses a static permittivity of 19 to 47 by axis. Of two sites it is on the one that is lowest at a charge of +2, by 0.09 eV in PBEsol. Its other charges were started only there, and on another site its levels may differ.", "Aligned by the mean electrostatic potential, HSE06's valence-band top lies 0.66 eV below r²SCAN's, and its conduction-band bottom 0.43 eV above r²SCAN's, whose gap is 1.94 eV with the supercell's settings. Unless it is said below, a deep level stays put while those edges move, so its depth changes by that edge's shift.", "At the level (+2/+1) the electron is localised on a single V (one with 5 O neighbours). Its energy is taken from the orbital that it fills, in the distorted cell with that orbital empty, since r²SCAN would spread it out, and moves with the conduction-band bottom from r²SCAN to HSE06.", "At a charge of +2, its 2 nearest V (at first 1.85 to 2.10 Å away) move about 0.2 Å outwards, and its nearest In (at first 2.08 Å away) moves about 0.2 Å outwards. At a charge of 0, its 2 nearest V (at first 1.85 to 2.10 Å away) move about 0.1 Å outwards, and its nearest In (at first 2.08 Å away) moves about 0.45 Å inwards. At a charge of +1 the defect has the localised electron. 75% of its orbital is on one V. The V's 5 bonds to O, of 1.70 to 2.07 Å, lengthen by between 0.00 and 0.08 Å.", "These energies put the crystal 12 meV per atom above its competing phases of other formulas, which is within the functional's error, so it is taken as level with them, which narrows the chemical potentials' range or fixes them.", "At a charge of +1 the defect can capture a hole from the valence-band top, which frees 2.42 eV. The atoms then move, by 1.9 amu^½ Å in mass-weighted distance, and give 0.68 eV to phonons, so the emission peaks at 1.75 eV. Of that relaxation, 0.25 eV is the correction for the cell's size, mostly for the ions' polarisation beyond it. The motion and its forces are only those within the cell. By the forces that set off that motion, the phonons' mean energy is 77 meV, and so the Huang–Rhys factor is 8.8. That makes the band 0.54 eV wide at half its height in the cold, and 0.57 eV at 300 K. The two states' parabolas cross 1.1 eV up, which is the classical barrier to capture without light. Any error in HSE06's gap passes into these energies. Stiff modes rule the phonons' mean energy, so the Huang–Rhys factor is a lower bound. The hole is taken from its band's edge, though by this method it first traps itself in this crystal, by perhaps 0.20 eV, which would lower the zero-phonon line by as much. In our tests in GaN, this method's emission peaks were 0.15 to 0.9 eV too low.", "No run was made at a negative charge, since the search stops where PBEsol shows no level of the defect's own for more electrons, so such a state isn't ruled out.", "O₂ is taken as no richer than at 1000 K and 1 bar, and all else is at 0 K. With the Fermi level less than 1.61 eV above the valence-band top its energy is below zero, so it would form until it had pushed the Fermi level back.", "The charge +1 is stable by only 0.08 eV, which is within this method's error, so it may not be stable at all. In such a compound of V, HSE06's gap may be too wide as well as too narrow, and the levels' depths err with it. The edges' error also passes into the formation energies of charged states, and of those with a shallow or localised carrier.", "The remaining notes are on the crystal's structure and ground state.", "The crystal lies 57 meV per atom above another structure of this formula, a measured one (COD 2106117) in space group Cmcm."]}, "run_times": {"this_property": ["Our DFT code, r²SCAN single point (12 atoms, 72 k-points): 10 s on 4 vCPUs (AMD EPYC).", "Our DFT code, HSE06 single point with band energies (12 atoms, 72 k-points, bands at 2 k-points): 41 s on 16 vCPUs (AMD EPYC).", "Our DFT code, r²SCAN single point with band energies (12 atoms, 160 k-points, bands at 4 k-points): 9 s on 4 vCPUs (AMD EPYC).", "Our DFT code, r²SCAN DFPT Γ-point phonons, permittivity and Born charges with their ground state (12 atoms, 108 k-points, further k-points of its own for the field's response): 29 s on 16 vCPUs (AMD EPYC).", "pydefect, finite-size charge corrections, 11 runs: 2 to 5 s each on 4 vCPUs, summing to 29 s.", "Its runs, timed or not, include those on the perfect crystal, and any on an element, but not those behind its hull of competing phases."]}}